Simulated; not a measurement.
{"formula": "Ga2SbP", "space_group": "I-42d", "property": "point defect", "of": {"defect": "P vacancy"}, "method": {"name": "DD-RSH-CAM supercell at one k-point, with the atoms held where r²SCAN left them after a search in PBEsol, and corrected for its size", "program": "Our DFT code for the hybrid's energies, with VASP 6.6.1 for the search and the defect's orbitals, our DFT code for the band gap and the permittivities, and pydefect 0.10.1 for the correction", "known_error": "Seven anion vacancies' levels were 0.2 eV from measured ones on average. Those checks against measurement, and any on this hybrid's levels in the notes, took its energies from VASP, and weren't repeated with our DFT code's, which are used here."}, "notes": ["The remaining notes are on the crystal's structure and ground state.", "The gap in r²SCAN is typically 20 to 30% too narrow, by our tests.", "With spin–orbit coupling a gap in r²SCAN is usually too narrow, so it needn't be nearer the real one than the gap without."], "caution": "Some of these results are doubtful; see the notes after them.", "values": {"host_band_gap_eV": 1.63, "stable_charges": [1, -1, -2, -3], "further_charges_may_be_stable": true, "transition_levels": [{"charges": "+1/-1", "above_valence_band_eV": 0.45, "below_conduction_band_eV": 1.19}, {"charges": "-1/-2", "above_valence_band_eV": 1.53, "below_conduction_band_eV": 0.11}, {"charges": "-2/-3", "above_valence_band_eV": 1.54, "below_conduction_band_eV": 0.09}]}, "structure": {"cell": {"a": 5.795, "c": 11.494}, "sites": [["Ga", "8d", 0.2872, 0.25, 0.125], ["Sb", "4a", 0, 0, 0], ["P", "4b", 0, 0, 0.5]], "relaxed_in": "r²SCAN", "starting_structure": "a calculated one from the Alexandria database"}, "ground_state": {"method": "r²SCAN", "program": "our DFT code", "energy_above_hull_meV_per_atom": 37, "magnetic_order": "none"}, "notes_on_the_results": {"notes": ["Charges from +3 to −3 were calculated, in a supercell of 48 atoms whose images lie 10.8 Å apart. There, at one mean-value k-point, away from Γ, VASP relaxed 19 defect structures with PBEsol, and then, with r²SCAN, the best at each charge that the defect held. A relaxation stops, often at its first step in the second functional, once it is predicted to gain under 4 meV more in the first or 8 meV in the second, and that gain is counted. One that runs out of steps may have up to 50 meV left. The size correction (after Kumagai and Oba) uses a static permittivity of 14.0.", "VASP then ran DD-RSH-CAM on seven of the defect's structures and on the perfect cell, with the atoms held. Those are the states that were stable in r²SCAN or might become so, and the hybrid hasn't tested any other charge. The valence-band top is the perfect cell's highest level, moved by r²SCAN's step from its k-point to the true top, and the gap of 1.6 eV is DD-RSH-CAM's by our DFT code. These values leave out spin–orbit coupling, which narrows the ground state's gap by 0.10 eV. DD-RSH-CAM's share of exact exchange falls from 100% at short range to 8% at long range, which is the inverse of the crystal's electronic permittivity, and is half way between at 0.4 Å. Our DFT code then ran each of VASP's DD-RSH-CAM supercells again, with its own PAW files, starting from VASP's spins, and sought no other spin. The hybrid's energies and forces, the potentials for its size corrections and the perfect cell's levels are all our DFT code's. VASP's runs give only the shapes and heights of the defect's orbitals, which decide whether a state counts, and the atoms' shares of the spin.", "As the Fermi level rises through the gap, the defect's charge goes from +1 to −1, then −2, then −3. (+1/−1) lies 0.45 eV above the valence-band top and 1.19 eV below the conduction-band bottom. It takes more than one electron at once, but there the charge 0 lies 0.04 eV higher, so near that a negative U isn't shown. (−1/−2) lies 1.53 eV above the valence-band top and 0.11 eV below the conduction-band bottom. (−2/−3) lies 1.54 eV above the valence-band top and 0.09 eV below the conduction-band bottom.", "Counting from the valence-band top, the study from r²SCAN's energies, in HSE06's gap of 1.6 eV, has (+1/−1) at 0.42 eV; (−1/−2) at 1.41 eV; (−2/−3) at 1.47 eV. That puts (+1/−1) 1.18 eV, (−1/−2) 0.19 eV and (−2/−3) 0.13 eV below HSE06's conduction-band bottom.", "At a charge of +1, its 4 nearest Ga (at first 2.38 Å away) move by up to 0.5 Å outwards and 0.4 Å inwards. At a charge of −1, its 4 nearest Ga (at first 2.38 Å away) move about 0.25 Å inwards. At a charge of −2, with one unpaired electron and 49% of the atoms' spin on two Ga and one Sb, its 4 nearest Ga (at first 2.38 Å away) move about 0.4 Å inwards. At a charge of −3, its 4 nearest Ga (at first 2.38 Å away) move about 0.55 Å inwards.", "That near the conduction-band bottom, and at so high a charge, (−1/−2) and (−2/−3) may not lie in the gap at all, given the error of the correction for the cell's size.", "The charge −2 is stable by only 0.01 eV, which is within this method's error, so it may not be stable at all."]}, "run_times": {"this_property": ["Our DFT code, r²SCAN DFPT permittivity and Born charges with their ground state (8 atoms, 147 k-points, 9×9×9 k-mesh for the density and further k-points of its own for the field's response): 57 s on 16 vCPUs (AMD EPYC).", "Our DFT code, RPA@r²SCAN dielectric matrix at one q-point with its ground state (8 atoms, 4 k-points, 805 empty bands, 150 eV screening cutoff): 17 s on 16 vCPUs (Intel Xeon).", "Our DFT code, DD-RSH-CAM single point (8 atoms, 75 k-points): 33 s on 16 vCPUs (Intel Xeon).", "Our DFT code, DD-RSH-CAM's screened stand-in single point with band energies (8 atoms, 75 k-points, bands at 3 k-points): 66 s on 16 vCPUs (Intel Xeon).", "Our DFT code, r²SCAN single point (8 atoms, 75 k-points): 10 s on 4 vCPUs (Intel Xeon Platinum 8259CL).", "Our DFT code, HSE06 single point with band energies (8 atoms, 75 k-points, bands at 3 k-points): 62 s on 16 vCPUs (Intel Xeon).", "Our DFT code, r²SCAN single point with band energies (8 atoms, 5×5×5 k-mesh, bands at 4 k-points): 13 s on 4 vCPUs (Intel Xeon Platinum 8259CL).", "Our DFT code, r²SCAN DFPT Γ-point phonons, permittivity and Born charges with their ground state (8 atoms, 147 k-points, 9×9×9 k-mesh for the density and further k-points of its own for the field's response): 66 s on 16 vCPUs (AMD EPYC).", "pydefect, finite-size charge corrections, 34 runs: 2 to 4 s each on 4 vCPUs, summing to 86 s.", "Our DFT code, DD-RSH-CAM single point of a supercell, 8 runs (1 k-point): from 96 s (48 atoms) to 7.2 min (47 atoms, spin-polarised) on 4 vCPUs (Intel Xeon), summing to 29 min.", "Its runs, timed or not, include those on the perfect crystal, and the semilocal search for the defect's structures."]}}